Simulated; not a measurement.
{"material": "amorphous DyTaO₄ on 4H-SiC", "family": "amorphous insulators on GaN and silicon carbide", "design": {"channel": "4H-SiC", "host": "Dy", "guest": "Ta", "share": 0.5, "nitrogen": 0}, "what": "one cell of amorphous DyTaO₄", "formula": "Dy16Ta16O64", "method": "Quenched from the melt with the learned potential PET-MAD, which also gave the vibrations, and relaxed with its cell in r²SCAN (our DFT code). The gap with vibrations is from one snapshot, so its difference from the gap at rest is noisy. A gap is at Γ. It passes over one filled level for every 20 anions, and up to as many empty ones that are spread over fewer than ten atoms. The optical permittivity is from r²SCAN in VASP.", "check_against_measurements": {"summary": "Barriers for holes were compared with 18 photoemission values from three groups, mostly of simple oxides on GaN. A change of insulator within one group's values was 0.63 eV off, against 1.03 eV for predicting no change, but among the metal oxides alone it was hardly better than predicting no change. Barriers for electrons failed the same check (1.6 eV off, no better than no change), and oxynitrides, the interface's own dipole and the other properties are unchecked.", "properties": {"barrier for holes": {"bar": "missed, with an error in a change of 0.63 eV, where 0.5 was allowed and predicting no change gives 1.03", "least_change_taken_as_resolved": "0.65 eV"}}, "failed": {"barrier for electrons": "an error in a change of 1.63 eV, against a bar of 0.50 and 1.60 for predicting no change"}}, "known_limit": "Against 12 measured cases on GaN and SiC, ten of this method's conduction edges were within about 0.8 eV, as often high as low. MgO's was about 3 eV too low, and that of an oxide of Al and Ti 1.5 eV too high. So a change in the barrier for electrons between insulators was no better than predicting none. Where our DFT code holds a lanthanide's 4f shell in the core, it uses pslibrary's PAW files with an added f projector. That projector was set by agreement with VASP, so a repeat in VASP isn't wholly independent.", "caveats": ["The learned potential treated Dy as Y. DFT has Dy with its 4f shell in the core, so the edges leave out any 4f levels.", "By our own rule, a cell is partly crystallised if its cations' strongest Bragg peak is over half a perfect crystal's. Glassy ones have 0.15 to 0.4 of it, and some lie between.", "The hybrid's gaps of these glasses can miss those of real films by about 2 eV either way. Silica's is 9.9 eV against a measured 8.9 (Afanas'ev and Stesmans, 2000), and MgO's barriers on GaN are 2.3 eV for holes and 0.1 for electrons, against a measured 1.2 and 2.8 (Supardan and colleagues, 2019)."], "quench_ps": 14.7, "partly_crystallised": false, "density_g_cm3": 8.179, "optical_permittivity_zz": 4.056, "gap_ev": {"r2scan": 4.24, "hse06": 5.324, "dielectric_dependent_pbe0": 6.061, "dielectric_dependent_pbe0_with_vibrations": 5.981}, "cations": {"Dy": {"anions_around": 7.062, "median_bond_angstrom": 2.32}, "Ta": {"anions_around": 5.938, "median_bond_angstrom": 1.963}}, "largest_force_left_ev_angstrom": 0.05, "structure_from_learned_potential": {"lattice_angstrom": [[11.0, 0.0, 0.0], [0.0, 11.0, 0.0], [0.0, 0.0, 11.0]], "sites_fractional": [["O", 0.9254, 0.8332, 0.7825], ["Dy", 0.1207, 0.4408, 0.0886], ["O", 0.1207, 0.0233, 0.0597], ["O", 0.479, 0.2177, 0.6971], ["Ta", 0.4471, 0.0728, 0.3459], ["O", 0.6466, 0.4229, 0.4468], ["O", 0.4739, 0.3135, 0.9752], ["Ta", 0.6491, 0.5981, 0.4294], ["O", 0.6999, 0.488, 0.8936], ["O", 0.6387, 0.875, 0.1125], ["O", 0.6466, 0.9928, 0.6183], ["O", 0.7967, 0.0573, 0.189], ["O", 0.3248, 0.4058, 0.1345], ["O", 0.3099, 0.1616, 0.0925], ["Dy", 0.4053, 0.8711, 0.845], ["Dy", 0.7074, 0.9063, 0.2969], ["O", 0.7425, 0.3001, 0.0426], ["O", 0.5134, 0.7688, 0.6994], ["Ta", 0.9311, 0.0246, 0.8227], ["O", 0.9007, 0.4212, 0.7061], ["O", 0.3292, 0.8372, 0.0291], ["O", 0.0315, 0.8147, 0.5649], ["Ta", 0.0983, 0.8056, 0.7213], ["Ta", 0.6099, 0.1131, 0.7355], ["Dy", 0.1288, 0.918, 0.4109], ["O", 0.2837, 0.0343, 0.3029], ["O", 0.1576, 0.2629, 0.3243], ["O", 0.8059, 0.4402, 0.216], ["O", 0.2545, 0.5918, 0.0052], ["O", 0.7899, 0.6154, 0.0671], ["O", 0.3166, 0.2807, 0.5368], ["O", 0.3355, 0.4975, 0.4972], ["Ta", 0.2889, 0.1341, 0.641], ["Dy", 0.5127, 0.7317, 0.1186], ["O", 0.074, 0.6393, 0.7606], ["Ta", 0.682, 0.4638, 0.0724], ["O", 0.4139, 0.2459, 0.324], ["O", 0.4511, 0.5039, 0.798], ["Ta", 0.3098, 0.6314, 0.3761], ["Ta", 0.776, 0.1069, 0.5113], ["O", 0.2341, 0.3764, 0.9078], ["O", 0.9874, 0.4602, 0.9294], ["O", 0.741, 0.1432, 0.8456], ["O", 0.5505, 0.0111, 0.8601], ["Ta", 0.158, 0.1301, 0.1941], ["O", 0.039, 0.0411, 0.2828], ["O", 0.1331, 0.8148, 0.2286], ["O", 0.5053, 0.9071, 0.3295], ["Ta", 0.2009, 0.744, 0.0883], ["Dy", 0.0948, 0.4313, 0.7534], ["Ta", 0.593, 0.6357, 0.7809], ["O", 0.0715, 0.4053, 0.5368], ["O", 0.2661, 0.8112, 0.717], ["Ta", 0.8615, 0.6123, 0.2331], ["O", 0.5199, 0.5391, 0.0509], ["Dy", 0.1879, 0.1545, 0.9133], ["Ta", 0.2041, 0.3752, 0.4391], ["O", 0.0959, 0.9736, 0.8091], ["Dy", 0.4894, 0.393, 0.5919], ["O", 0.8566, 0.9669, 0.9652], ["Dy", 0.8344, 0.3256, 0.8646], ["Dy", 0.6742, 0.0437, 0.0263], ["O", 0.0172, 0.5885, 0.1794], ["O", 0.7155, 0.2335, 0.6264], ["Ta", 0.4375, 0.274, 0.1497], ["Dy", 0.9639, 0.9232, 0.1321], ["O", 0.6734, 0.7681, 0.4834], ["Dy", 0.474, 0.8379, 0.5212], ["Dy", 0.7361, 0.2404, 0.2486], ["Dy", 0.8535, 0.4021, 0.5233], ["O", 0.8722, 0.0374, 0.6599], ["O", 0.1859, 0.5145, 0.3295], ["O", 0.4788, 0.6539, 0.414], ["O", 0.0822, 0.2515, 0.0974], ["Dy", 0.9051, 0.6465, 0.8932], ["O", 0.6554, 0.6357, 0.259], ["O", 0.8574, 0.2295, 0.422], ["Ta", 0.3813, 0.4601, 0.9548], ["O", 0.3223, 0.0537, 0.7898], ["O", 0.5826, 0.3687, 0.1933], ["O", 0.1811, 0.2385, 0.7232], ["O", 0.5996, 0.5611, 0.6148], ["Dy", 0.821, 0.833, 0.6083], ["O", 0.0559, 0.7648, 0.9978], ["O", 0.8653, 0.7853, 0.2486], ["O", 0.8331, 0.5833, 0.4191], ["O", 0.2737, 0.7742, 0.4563], ["O", 0.4195, 0.0433, 0.5148], ["O", 0.18, 0.0389, 0.5591], ["O", 0.8394, 0.959, 0.4472], ["O", 0.9843, 0.1829, 0.8636], ["O", 0.6433, 0.1079, 0.3971], ["O", 0.5367, 0.7268, 0.9183], ["O", 0.5447, 0.1223, 0.1771], ["O", 0.7537, 0.6874, 0.7562], ["O", 0.3362, 0.6772, 0.2137]]}, "structure_after_r2scan": {"lattice_angstrom": [[10.973, 0.318, -0.141], [0.318, 10.824, 0.032], [-0.141, 0.032, 11.155]], "sites_fractional": [["O", 0.9143, 0.8391, 0.7932], ["Dy", 0.1146, 0.4353, 0.0811], ["O", 0.1403, 0.0053, 0.0747], ["O", 0.4709, 0.2114, 0.6939], ["Ta", 0.4518, 0.0763, 0.3495], ["O", 0.6673, 0.4136, 0.4268], ["O", 0.4683, 0.3193, 0.9882], ["Ta", 0.649, 0.5943, 0.4298], ["O", 0.6807, 0.4755, 0.8889], ["O", 0.6417, 0.887, 0.1074], ["O", 0.656, 0.9747, 0.6212], ["O", 0.7971, 0.0572, 0.1942], ["O", 0.3143, 0.4183, 0.1462], ["O", 0.3076, 0.1704, 0.0981], ["Dy", 0.4182, 0.8648, 0.8413], ["Dy", 0.7092, 0.9079, 0.2924], ["O", 0.7325, 0.284, 0.0409], ["O", 0.5113, 0.7579, 0.6934], ["Ta", 0.9214, 0.0272, 0.828], ["O", 0.9007, 0.3916, 0.6953], ["O", 0.3452, 0.8425, 0.0233], ["O", 0.0375, 0.8169, 0.5829], ["Ta", 0.0977, 0.8022, 0.7415], ["Ta", 0.6099, 0.1046, 0.7281], ["Dy", 0.1217, 0.9183, 0.4258], ["O", 0.2882, 0.0459, 0.3084], ["O", 0.1588, 0.2869, 0.3081], ["O", 0.7984, 0.4332, 0.2052], ["O", 0.2462, 0.6062, 0.0111], ["O", 0.7617, 0.6128, 0.0643], ["O", 0.3065, 0.2905, 0.5423], ["O", 0.3589, 0.4853, 0.4478], ["Ta", 0.2893, 0.1407, 0.6448], ["Dy", 0.5254, 0.7391, 0.1091], ["O", 0.0611, 0.6367, 0.7763], ["Ta", 0.6696, 0.4534, 0.0676], ["O", 0.4273, 0.2584, 0.339], ["O", 0.4356, 0.5243, 0.8134], ["Ta", 0.3104, 0.6454, 0.3632], ["Ta", 0.7833, 0.0994, 0.5113], ["O", 0.226, 0.3839, 0.9125], ["O", 0.9731, 0.4611, 0.9234], ["O", 0.7436, 0.1428, 0.8337], ["O", 0.5587, 0.0092, 0.8572], ["Ta", 0.1589, 0.1309, 0.1973], ["O", 0.0422, 0.0488, 0.2867], ["O", 0.1409, 0.8098, 0.238], ["O", 0.5116, 0.9077, 0.33], ["Ta", 0.2098, 0.7667, 0.0877], ["Dy", 0.0864, 0.4306, 0.7534], ["Ta", 0.5974, 0.6194, 0.7745], ["O", 0.0793, 0.4197, 0.5346], ["O", 0.2633, 0.7911, 0.7421], ["Ta", 0.8481, 0.609, 0.227], ["O", 0.5094, 0.5434, 0.0525], ["Dy", 0.1859, 0.144, 0.9169], ["Ta", 0.2074, 0.392, 0.429], ["O", 0.0919, 0.9706, 0.8208], ["Dy", 0.5101, 0.3551, 0.5434], ["O", 0.8573, 0.9775, 0.9743], ["Dy", 0.8315, 0.328, 0.8626], ["Dy", 0.673, 0.0606, 0.0266], ["O", 0.9963, 0.5789, 0.1582], ["O", 0.6895, 0.2238, 0.6101], ["Ta", 0.43, 0.2826, 0.1561], ["Dy", 0.9637, 0.9296, 0.1411], ["O", 0.6789, 0.7538, 0.4966], ["Dy", 0.4815, 0.8376, 0.519], ["Dy", 0.7314, 0.2427, 0.2567], ["Dy", 0.875, 0.3988, 0.5105], ["O", 0.8775, 0.0427, 0.6584], ["O", 0.1682, 0.5523, 0.3459], ["O", 0.4828, 0.658, 0.4155], ["O", 0.0743, 0.2431, 0.0885], ["Dy", 0.9025, 0.6598, 0.913], ["O", 0.6554, 0.6513, 0.2655], ["O", 0.8648, 0.2179, 0.4261], ["Ta", 0.3708, 0.4736, 0.9561], ["O", 0.3228, 0.0481, 0.7888], ["O", 0.5772, 0.3726, 0.1945], ["O", 0.1756, 0.2379, 0.7298], ["O", 0.5961, 0.531, 0.6111], ["Dy", 0.823, 0.8235, 0.6154], ["O", 0.0562, 0.7774, 0.0029], ["O", 0.8657, 0.7836, 0.2358], ["O", 0.8389, 0.5774, 0.4067], ["O", 0.2838, 0.7857, 0.4588], ["O", 0.4283, 0.0491, 0.5164], ["O", 0.187, 0.0444, 0.5574], ["O", 0.8454, 0.9443, 0.4494], ["O", 0.9845, 0.1801, 0.8699], ["O", 0.647, 0.1031, 0.3979], ["O", 0.5581, 0.7207, 0.9112], ["O", 0.542, 0.1257, 0.1848], ["O", 0.7599, 0.6678, 0.7542], ["O", 0.3502, 0.6882, 0.2076]]}, "run_times": ["r²SCAN and HSE06 on the channel's crystal in our DFT code (8 atoms): 8 s on 16 vCPUs (Intel Xeon).", "melt, quench and vibrations of the glass with PET-MAD, 6 runs (96 atoms): 1,437 to 1,904 s each on 4 vCPUs (AMD EPYC).", "r²SCAN relaxation of the glass in our DFT code, 6 runs (96 atoms): 170 to 428 s each on 16 vCPUs (AMD EPYC, Intel Xeon).", "levels of the glass in our DFT code, once with HSE06 and twice with dielectric-dependent PBE0, 6 runs (96 atoms): 178 to 987 s each on 16 vCPUs (AMD EPYC, Intel Xeon).", "melt and quench of the insulator on the channel with PET-MAD, 10 runs (270 atoms): 681 to 1,952 s each on 16 vCPUs (AMD EPYC, Intel Xeon).", "r²SCAN relaxation of the stack in our DFT code, 10 runs (366 atoms): 243 to 495 s each on 16 vCPUs (AMD EPYC, Intel Xeon)."]}